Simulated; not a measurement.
{"formula": "Ta5NbSn2", "space_group": "P-4m2", "property": "orbital make-up of the electronic states", "method": {"name": "r²SCAN, with Löwdin's projections of the states", "program": "our DFT code", "known_error": "In our tests on 61 crystals, our DFT code and VASP agreed within 0.05 eV on a centre and 1 point on a share nine times in ten, but another choice of orbitals often changes a share by 10 to 60% of itself, and typically moves a centre by 0.1 eV, or by 0.3 for an early metal's d and 0.7 for a metal's p."}, "notes": ["Our DFT code projects the states on free atoms' orbitals, made orthogonal by Löwdin's method, and our own script averages over energy, so counts and shares are approximate.", "A shell's centre is the mean energy of the middle 80% of its filled states, over all its element's atoms, and its marks are the means around their 10% and 90% points. Its count includes its share of the bonds, so a formally empty shell has one too.", "Energies are from the Fermi level, and states are counted down to −17 eV. A shell may have gaps between its marks, so its centre is a mean and needn't be a level. Weight in a distant band can pull a mark far out, and the centre too.", "Densities of states are of both spins, and are converged to about 5%, except beside narrow peaks and in dips. Those at the Fermi level are averaged over about 0.1 eV, so beside a steep edge they take in its tail.", "The rest of the states lies in shells that aren't named, such as most elements' outer s, or in no orbital, as between the atoms. Most metals' empty p shells aren't projected on, so their neighbours' counts and shares take in part of that weight.", "These states are calculated without spin–orbit coupling, which would split Sn 5p and Ta 5d."], "values": {"filled_shells": {"Ta 5d": {"electrons_per_atom": 4.1, "centre_eV": -1.88, "lower_mark_eV": -4.6, "upper_mark_eV": -0.3}, "Nb 4d": {"electrons_per_atom": 4.4, "centre_eV": -1.85, "lower_mark_eV": -4.5, "upper_mark_eV": -0.3}, "Sn 5s": {"electrons_per_atom": 1.2, "centre_eV": -8.56, "lower_mark_eV": -9.5, "upper_mark_eV": -5.2}, "Sn 5p": {"electrons_per_atom": 3.0, "centre_eV": -3.51, "lower_mark_eV": -5.5, "upper_mark_eV": -1.1}}, "states_at_the_fermi_level_per_eV_per_atom": 1.16, "mean_states_per_eV_per_atom_in_ranges_from_the_fermi_level": {"−1.5 to 0 eV": 0.98, "−0.3 to 0 eV": 1.32, "0 to 0.3 eV": 0.74, "0 to 1.5 eV": 0.43}, "shares_at_the_fermi_level_percent": {"Ta 5d": 72, "Nb 4d": 15, "Sn 5p": 5, "Sn 5s": 1, "the rest": 8}, "states_at_the_fermi_level_per_eV_per_atom_of_its_element": {"Ta 5d": 1.33, "Nb 4d": 1.34, "Sn 5s": 0.024, "Sn 5p": 0.22}}, "structure": {"cell": {"a": 5.314, "c": 5.258}, "sites": [["Ta", "1a", 0, 0, 0], ["Ta", "4k", 0.2525, 0.5, 0.2485], ["Nb", "1d", 0, 0, 0.5], ["Sn", "2g", 0, 0.5, 0.7483]], "relaxed_in": "r²SCAN", "starting_structure": "a calculated one from the Open Quantum Materials Database"}, "ground_state": {"method": "r²SCAN", "program": "our DFT code", "energy_above_hull_meV_per_atom": 4, "magnetic_order": "none"}, "notes_on_the_results": {"notes": ["Within 1.5 eV of the Fermi level the density of states, per eV and atom and averaged over about 0.1 eV, is highest (1.37) at −0.55 eV. It stays above half of that from −0.88 to +0.18 eV. Within 1.5 eV of the Fermi level it is lowest (0.21) at +0.55 eV."]}, "run_times": {"this_property": ["Our DFT code, r²SCAN single point with density of states (8 atoms, 7×7×7 k-mesh, 13×13×13 k-mesh for the density of states): 26 s on 16 vCPUs (AMD EPYC)."]}}